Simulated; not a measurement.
{"material": "amorphous Ge₀.₉Ta₀.₁O₂.₀₅ on GaN", "family": "amorphous insulators on GaN and silicon carbide", "design": {"channel": "GaN", "host": "Ge", "guest": "Ta", "share": 0.1, "nitrogen": 0}, "what": "one cell of amorphous Ge₀.₉Ta₀.₁O₂.₀₅", "formula": "Ta4Ge33O76", "method": "Quenched from the melt with the learned potential PET-MAD, which also gave the vibrations, and relaxed with its cell in r²SCAN (our DFT code). The gap with vibrations is from one snapshot, so its difference from the gap at rest is noisy. A gap is at Γ. It passes over one filled level for every 20 anions, and up to as many empty ones that are spread over fewer than ten atoms. The optical permittivity is from r²SCAN in VASP.", "check_against_measurements": {"summary": "Barriers for holes were compared with 18 photoemission values from three groups, mostly of simple oxides on GaN. A change of insulator within one group's values was 0.63 eV off, against 1.03 eV for predicting no change, but among the metal oxides alone it was hardly better than predicting no change. Barriers for electrons failed the same check (1.6 eV off, no better than no change), and oxynitrides, the interface's own dipole and the other properties are unchecked.", "properties": {"barrier for holes": {"bar": "missed, with an error in a change of 0.63 eV, where 0.5 was allowed and predicting no change gives 1.03", "least_change_taken_as_resolved": "0.65 eV"}}, "failed": {"barrier for electrons": "an error in a change of 1.63 eV, against a bar of 0.50 and 1.60 for predicting no change"}}, "known_limit": "Against 12 measured cases on GaN and SiC, ten of this method's conduction edges were within about 0.8 eV, as often high as low. MgO's was about 3 eV too low, and that of an oxide of Al and Ti 1.5 eV too high. So a change in the barrier for electrons between insulators was no better than predicting none.", "caveats": ["By our own rule, a cell is partly crystallised if its cations' strongest Bragg peak is over half a perfect crystal's. Glassy ones have 0.15 to 0.4 of it, and some lie between.", "The hybrid's gaps of these glasses can miss those of real films by about 2 eV either way. Silica's is 9.9 eV against a measured 8.9 (Afanas'ev and Stesmans, 2000), and MgO's barriers on GaN are 2.3 eV for holes and 0.1 for electrons, against a measured 1.2 and 2.8 (Supardan and colleagues, 2019)."], "quench_ps": 13.8, "partly_crystallised": false, "density_g_cm3": 3.635, "optical_permittivity_zz": 2.501, "gap_ev": {"r2scan": 3.743, "hse06": 4.911, "dielectric_dependent_pbe0": 7.253, "dielectric_dependent_pbe0_with_vibrations": 7.031}, "cations": {"Ge": {"anions_around": 4.121, "median_bond_angstrom": 1.756}, "Ta": {"anions_around": 5.0, "median_bond_angstrom": 1.937}}, "largest_force_left_ev_angstrom": 0.041, "structure_from_learned_potential": {"lattice_angstrom": [[12.564, 0.0, 0.0], [0.0, 12.564, 0.0], [0.0, 0.0, 12.564]], "sites_fractional": [["O", 0.2934, 0.1404, 0.8687], ["O", 0.5251, 0.6235, 0.8967], ["O", 0.8431, 0.415, 0.8515], ["Ge", 0.1584, 0.1948, 0.4521], ["Ge", 0.8122, 0.2614, 0.1692], ["O", 0.7608, 0.6207, 0.8125], ["O", 0.873, 0.9486, 0.6142], ["Ge", 0.3399, 0.1679, 0.9975], ["Ge", 0.4954, 0.548, 0.594], ["O", 0.7632, 0.1468, 0.105], ["Ge", 0.868, 0.5348, 0.7821], ["O", 0.9128, 0.4402, 0.3444], ["O", 0.4149, 0.5969, 0.6972], ["Ge", 0.5409, 0.328, 0.0331], ["Ge", 0.9273, 0.1894, 0.3858], ["Ge", 0.89, 0.7291, 0.4751], ["Ta", 0.2757, 0.4346, 0.512], ["O", 0.5087, 0.6431, 0.4934], ["Ge", 0.7426, 0.5411, 0.5669], ["O", 0.5088, 0.3804, 0.2995], ["O", 0.2416, 0.2835, 0.5153], ["O", 0.6739, 0.7591, 0.9629], ["Ge", 0.9636, 0.8569, 0.6685], ["Ge", 0.1719, 0.9858, 0.6025], ["O", 0.3615, 0.8557, 0.1357], ["O", 0.1179, 0.0962, 0.5412], ["O", 0.4263, 0.9951, 0.4454], ["Ge", 0.238, 0.222, 0.2169], ["O", 0.3256, 0.4473, 0.1521], ["O", 0.58, 0.9737, 0.5903], ["O", 0.5706, 0.8065, 0.7584], ["O", 0.2909, 0.5883, 0.478], ["O", 0.7722, 0.6638, 0.5083], ["O", 0.9783, 0.7505, 0.5793], ["O", 0.1486, 0.4846, 0.023], ["Ta", 0.0418, 0.9269, 0.0745], ["Ge", 0.5538, 0.7596, 0.8875], ["O", 0.939, 0.0543, 0.4133], ["O", 0.508, 0.4639, 0.0499], ["O", 0.8236, 0.9174, 0.0442], ["O", 0.9858, 0.8155, 0.1578], ["O", 0.4033, 0.8406, 0.6126], ["Ge", 0.3561, 0.8831, 0.487], ["O", 0.5959, 0.9452, 0.137], ["O", 0.0382, 0.2601, 0.4272], ["O", 0.1838, 0.9556, 0.0948], ["O", 0.7633, 0.757, 0.2031], ["O", 0.7337, 0.3391, 0.2573], ["Ta", 0.0351, 0.5215, 0.3638], ["Ge", 0.3942, 0.4566, 0.2756], ["O", 0.9647, 0.0457, 0.1207], ["O", 0.6104, 0.9001, 0.3624], ["O", 0.7286, 0.046, 0.4688], ["O", 0.6263, 0.5315, 0.6416], ["O", 0.2773, 0.9176, 0.8991], ["O", 0.9714, 0.6529, 0.3896], ["O", 0.8535, 0.3449, 0.0661], ["Ge", 0.7516, 0.6478, 0.9471], ["Ge", 0.5036, 0.9063, 0.6842], ["O", 0.6551, 0.3301, 0.9518], ["Ge", 0.7715, 0.4042, 0.9705], ["O", 0.1468, 0.3296, 0.2104], ["O", 0.4198, 0.5915, 0.2905], ["Ge", 0.8448, 0.9737, 0.4781], ["O", 0.9791, 0.5964, 0.8395], ["O", 0.428, 0.4358, 0.5432], ["O", 0.8507, 0.8479, 0.416], ["O", 0.2288, 0.1887, 0.08], ["O", 0.3946, 0.0473, 0.0418], ["O", 0.2127, 0.5963, 0.8167], ["O", 0.5617, 0.7604, 0.2039], ["Ge", 0.4321, 0.5405, 0.9609], ["Ge", 0.3134, 0.5209, 0.7562], ["Ge", 0.1863, 0.4498, 0.1524], ["Ge", 0.3104, 0.9355, 0.0347], ["O", 0.1957, 0.1441, 0.3247], ["O", 0.1163, 0.5377, 0.2394], ["Ge", 0.7921, 0.3743, 0.3792], ["Ta", 0.5794, 0.0198, 0.441], ["O", 0.4765, 0.8352, 0.9728], ["Ge", 0.1973, 0.5983, 0.9546], ["O", 0.821, 0.2568, 0.4469], ["Ge", 0.8225, 0.0262, 0.1356], ["O", 0.3685, 0.7871, 0.3882], ["O", 0.2192, 0.9033, 0.5014], ["O", 0.3267, 0.622, 0.0081], ["Ge", 0.3251, 0.0178, 0.811], ["O", 0.4601, 0.9944, 0.7842], ["O", 0.4313, 0.268, 0.9746], ["Ge", 0.6657, 0.8644, 0.2347], ["O", 0.5591, 0.1498, 0.3552], ["O", 0.7759, 0.9657, 0.2502], ["O", 0.7405, 0.5325, 0.0215], ["O", 0.1072, 0.7033, 0.9713], ["O", 0.9235, 0.7938, 0.7847], ["O", 0.1156, 0.4744, 0.4727], ["O", 0.0175, 0.8764, 0.941], ["Ge", 0.4992, 0.8442, 0.1137], ["O", 0.2476, 0.4453, 0.6634], ["O", 0.9158, 0.2113, 0.2477], ["O", 0.2756, 0.0263, 0.6832], ["Ge", 0.508, 0.244, 0.2655], ["Ge", 0.9917, 0.7331, 0.8929], ["Ge", 0.3945, 0.6539, 0.4125], ["O", 0.3758, 0.456, 0.8644], ["O", 0.7169, 0.4547, 0.4598], ["O", 0.8555, 0.5091, 0.6456], ["O", 0.8772, 0.708, 0.997], ["O", 0.576, 0.2491, 0.1425], ["O", 0.2982, 0.4057, 0.36], ["O", 0.3766, 0.2185, 0.2276], ["O", 0.0846, 0.9211, 0.6889], ["Ge", 0.8534, 0.7968, 0.1101]]}, "structure_after_r2scan": {"lattice_angstrom": [[12.653, -0.123, -0.16], [-0.123, 12.7, 0.444], [-0.16, 0.444, 12.346]], "sites_fractional": [["O", 0.3155, 0.1457, 0.8493], ["O", 0.5301, 0.6187, 0.9023], ["O", 0.8675, 0.4326, 0.8918], ["Ge", 0.1666, 0.1926, 0.4254], ["Ge", 0.7578, 0.2527, 0.1851], ["O", 0.7688, 0.6267, 0.8244], ["O", 0.8552, 0.9321, 0.6036], ["Ge", 0.3587, 0.1688, 0.9816], ["Ge", 0.4952, 0.5377, 0.6002], ["O", 0.7462, 0.1483, 0.0943], ["Ge", 0.879, 0.5476, 0.8036], ["O", 0.9045, 0.4299, 0.362], ["O", 0.4145, 0.5836, 0.6996], ["Ge", 0.5504, 0.3368, 0.0257], ["Ge", 0.9294, 0.1623, 0.3815], ["Ge", 0.882, 0.7109, 0.4762], ["Ta", 0.2739, 0.4271, 0.512], ["O", 0.5062, 0.6396, 0.4979], ["Ge", 0.7455, 0.5183, 0.5857], ["O", 0.5124, 0.3988, 0.3027], ["O", 0.2297, 0.2802, 0.5077], ["O", 0.6772, 0.7653, 0.9613], ["Ge", 0.9526, 0.8506, 0.6617], ["Ge", 0.1676, 0.9812, 0.5883], ["O", 0.3576, 0.8505, 0.1319], ["O", 0.1194, 0.092, 0.5157], ["O", 0.4221, 0.9909, 0.4322], ["Ge", 0.2617, 0.2332, 0.1949], ["O", 0.3198, 0.476, 0.1506], ["O", 0.5772, 0.9724, 0.584], ["O", 0.5685, 0.8039, 0.7559], ["O", 0.2885, 0.5802, 0.4749], ["O", 0.7707, 0.6293, 0.4975], ["O", 0.959, 0.7352, 0.5909], ["O", 0.1413, 0.5021, 0.0167], ["Ta", 0.0356, 0.9464, 0.0795], ["Ge", 0.5546, 0.7552, 0.8896], ["O", 0.9419, 0.0272, 0.4104], ["O", 0.4973, 0.4569, 0.0566], ["O", 0.8446, 0.9414, 0.0506], ["O", 0.9885, 0.8298, 0.1696], ["O", 0.3972, 0.8383, 0.6116], ["Ge", 0.3506, 0.88, 0.4802], ["O", 0.5919, 0.9425, 0.1215], ["O", 0.0463, 0.2354, 0.365], ["O", 0.1803, 0.9688, 0.1], ["O", 0.7585, 0.7642, 0.1962], ["O", 0.7176, 0.3127, 0.3064], ["Ta", 0.0256, 0.5151, 0.3656], ["Ge", 0.3943, 0.4689, 0.2741], ["O", 0.9717, 0.0683, 0.1264], ["O", 0.6012, 0.9037, 0.3529], ["O", 0.7264, 0.0388, 0.4505], ["O", 0.625, 0.5179, 0.6513], ["O", 0.27, 0.9286, 0.9004], ["O", 0.97, 0.6456, 0.3951], ["O", 0.8266, 0.3547, 0.1126], ["Ge", 0.7612, 0.6615, 0.9571], ["Ge", 0.499, 0.9036, 0.6805], ["O", 0.6622, 0.3615, 0.9485], ["Ge", 0.7778, 0.4235, 0.9964], ["O", 0.1613, 0.3273, 0.1892], ["O", 0.4195, 0.6012, 0.2909], ["Ge", 0.8324, 0.9547, 0.4624], ["O", 0.9875, 0.6185, 0.8517], ["O", 0.4259, 0.4294, 0.5484], ["O", 0.8341, 0.8277, 0.4121], ["O", 0.2506, 0.203, 0.0575], ["O", 0.3941, 0.0462, 0.0438], ["O", 0.2081, 0.5927, 0.8007], ["O", 0.5584, 0.761, 0.2083], ["Ge", 0.4271, 0.5413, 0.9611], ["Ge", 0.3065, 0.5117, 0.756], ["Ge", 0.182, 0.4594, 0.1479], ["Ge", 0.3004, 0.9422, 0.0389], ["O", 0.2379, 0.1528, 0.3137], ["O", 0.1012, 0.5256, 0.2364], ["Ge", 0.8008, 0.3462, 0.4145], ["Ta", 0.5746, 0.0178, 0.4315], ["O", 0.4728, 0.8234, 0.9678], ["Ge", 0.1966, 0.6107, 0.9389], ["O", 0.8589, 0.232, 0.4732], ["Ge", 0.8307, 0.0486, 0.1469], ["O", 0.36, 0.7845, 0.3873], ["O", 0.2159, 0.9014, 0.4924], ["O", 0.3284, 0.6309, 0.9884], ["Ge", 0.3259, 0.0195, 0.8018], ["O", 0.4565, 0.9885, 0.7756], ["O", 0.4684, 0.2512, 0.9609], ["Ge", 0.662, 0.8668, 0.2287], ["O", 0.5535, 0.1583, 0.3571], ["O", 0.7739, 0.9636, 0.2489], ["O", 0.7504, 0.5485, 0.0431], ["O", 0.1254, 0.7247, 0.9564], ["O", 0.9189, 0.8105, 0.7926], ["O", 0.1143, 0.464, 0.4713], ["O", 0.0213, 0.8906, 0.9475], ["Ge", 0.4942, 0.841, 0.1082], ["O", 0.2465, 0.4309, 0.666], ["O", 0.8579, 0.1689, 0.256], ["O", 0.266, 0.0258, 0.6745], ["Ge", 0.5199, 0.2674, 0.2715], ["Ge", 0.997, 0.7538, 0.9008], ["Ge", 0.3925, 0.6537, 0.4137], ["O", 0.3661, 0.4512, 0.8755], ["O", 0.7324, 0.4068, 0.5104], ["O", 0.8591, 0.5081, 0.6717], ["O", 0.8837, 0.7267, 0.0059], ["O", 0.6025, 0.2746, 0.1519], ["O", 0.3028, 0.4054, 0.3586], ["O", 0.4002, 0.252, 0.1975], ["O", 0.0757, 0.9134, 0.6696], ["Ge", 0.8566, 0.8143, 0.1154]]}, "run_times": ["r²SCAN and HSE06 on the channel's crystal in our DFT code (4 atoms): 11 s on 16 vCPUs (Intel Xeon).", "melt, quench and vibrations of the glass with PET-MAD, 6 runs (113 atoms): 2,566 to 3,112 s each on 4 vCPUs (AMD EPYC).", "r²SCAN relaxation of the glass in our DFT code, 6 runs (113 atoms): 136 to 574 s each on 16 vCPUs (AMD EPYC, Intel Xeon).", "levels of the glass in our DFT code, once with HSE06 and twice with dielectric-dependent PBE0, 6 runs (113 atoms): 417 to 1,131 s each on 16 vCPUs (AMD EPYC, Intel Xeon).", "melt and quench of the insulator on the channel with PET-MAD, 10 runs (296 atoms): 985 to 4,367 s each on 16 vCPUs (AMD EPYC, Intel Xeon).", "r²SCAN relaxation of the stack in our DFT code, 10 runs (386 atoms): 603 to 1,067 s each on 16 vCPUs (Intel Xeon)."]}